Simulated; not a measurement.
{"formula": "TaMoN", "space_group": "P4/nmm", "property": "core-level binding energy in X-ray photoemission", "of": {"line": "Mo 3d5/2"}, "method": {"name": "HSE06 without the valence electrons' spin–orbit coupling, with a core electron lifted to the Fermi level on one atom in a supercell of 48 atoms, and the valence electrons relaxed (ΔSCF)", "program": "dft", "known_error": "In our tests without moments, this calculation in HSE06 put 15 measured lines of elements past Ti too low by 0.4 to 2.8 eV, so only differences between one element's crystals should be set against measurements."}, "notes": ["The energies are the calculation's own, with no measured line to set their scale. In the supercell, the DFT code's search for a lower state of the electrons was off. Satellites, vibrations and surfaces are left out."], "structure": {"origin_choice": 2, "cell": {"a": 3.077, "c": 7.813}, "sites": [["Ta", "2c", 0.25, 0.25, 0.1663], ["Mo", "2c", 0.25, 0.25, 0.597], ["N", "2c", 0.25, 0.25, 0.8768]], "relaxed_in": "r²SCAN", "starting_structure": "a measured one from the Crystallography Open Database"}, "values": {"binding_energy_from_the_fermi_level_eV": 226.68, "counted_from": "the Fermi level"}, "ground_state": {"method": "r²SCAN", "program": "dft", "energy_above_hull_meV_per_atom": 19, "magnetic_order": "none"}, "notes_on_the_results": {"notes": ["The same calculation in plain r²SCAN gives 228.21 eV. Part of that difference is the core's own, and alike in all of the element's crystals."]}, "run_times": {"this_property": ["HSE06 single point (6 atoms, 288 k-points): 35 s on 16 vCPUs (AMD EPYC).", "HSE06 ΔSCF core-level binding energy from a ground state and a spin-polarised core-hole run (48 atoms, 36 k-points): 15 min on 32 vCPUs (AMD EPYC).", "r²SCAN single point (6 atoms, 288 k-points): 5 s on 4 vCPUs (AMD EPYC).", "r²SCAN ΔSCF core-level binding energy from a ground state and a spin-polarised core-hole run (48 atoms, 36 k-points): 79 s on 16 vCPUs (AMD EPYC).", "Together these used 8.7 vCPU-hours."]}}